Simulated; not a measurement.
{"material": "amorphous SiO₂/largely crystalline HfO₂ with an oxide layer of 75% Ac and 25% Sr", "family": "dipole layers between amorphous silica and largely crystalline hafnia", "design": {"dopant": "Ac", "codopant": "Sr", "share": 25}, "added_cations_1e14_per_cm2": {"Ac": 5.44, "Sr": 1.81}, "method": "Learned potentials made this structure. NEP89 quenched the two films, and PET-MAD relaxed them, and then, with every mass set to 25 u, melted the middle of the stack at 5000 K, held it at 3200 K for 4.5 ps, cooled it to 1400 K in 9 ps and then to 100 K, and relaxed it. r²SCAN at 500 eV (PAW, Γ point, dipole correction) then relaxed it for up to 12 steps, towards 0.12 eV/Å. Atoms tagged 0 stayed where the potentials put them, and those tagged 2 moved as one body. The undoped stacks' and crystalline oxides' values were calculated beforehand in the DFT code, with the same PAW files. A threshold shift is the vacuum step of a blank, which is the same stack with a layer of HfO₂, less this stack's.", "check_against_measurements": "This method missed its check: for six elements, differences between mean shifts were 0.32 V off, where 0.25 was allowed and predicting no change gives 0.44. That supports a large change's direction, and not its size. The other quantities are unchecked. No measured shift was compared for Ac. Measured with Sr alone, in other stacks: the most negative of five caps of unknown dose (Kirsch et al., Applied Physics Letters, 2008), whose shifts were 0.25 to 0.6 V in size (Sivasubramani et al., VLSI Symposium 2007).", "limits": "There is no silicon channel, gate metal or fixed charge, and the layer was put at the interface by hand. The potentials have no explicit long-range electrostatics. PET-MAD's energies favour large dipoles more than r²SCAN's do, so it probably exaggerates differences between layers. The slab's free faces can set its gap. The melt's height is fixed by an assumed volume for each oxide, which the added thickness mostly repeats.", "note": "This is one small glass. Its step scatters from glass to glass by 0.6 to 1.2 V, depending on the layer, so only the mean of many is a prediction. A state's shares are as the DFT code divides it among the atoms, and another division would give other shares.", "zero_of_the_shifts": "The blank only adds HfO₂ to HfO₂, which should shift nothing, yet its vacuum step lies 0.26 ± 0.05 V from that of the stack with no layer, for an unknown cause. So the zero of these shifts is unsure by about that much, and those from the blank were mostly more negative than the measured ones.", "threshold_shift_of_all_cells_V": {"mean": -0.721, "standard_error": 0.079, "cells": 128, "mean_from_the_stack_with_no_layer": -0.456}, "r2SCAN": {"vacuum_step_hafnia_less_silica_eV": -0.871, "slab_gap_eV": 3.666, "highest_filled_state_shares": {"Si": 0.0, "O": 0.95, "Hf": 0.02, "Ac": 0.02, "Sr": 0.0}, "lowest_empty_state_shares": {"Si": 0.0, "O": 0.4, "Hf": 0.6, "Ac": 0.0, "Sr": 0.0}, "threshold_shift_V": -1.15, "largest_force_left_eV_per_angstrom": 0.085, "dopants": {"Ac": {"effective_coordination_number": 5.9, "oxygen_bond_angstrom": 2.545, "share_of_its_oxygens_on_Si": 0.5, "share_of_its_oxygens_on_Hf": 0.5}, "Sr": {"effective_coordination_number": 4.54, "oxygen_bond_angstrom": 2.495, "share_of_its_oxygens_on_Si": 0.78, "share_of_its_oxygens_on_Hf": 0.11}}, "Si_O_Si_bridges": 42, "oxygens_on_one_Si": 12, "O_O_bonds": 0}, "structure_from_the_learned_potentials": {"cell_angstrom": [10.5, 10.5, 30.0], "elements": "Si O O Si O O Si O O O O O O O O O O O Si Si O Si O O O O Si Si O O Si O O Si Si O Si O Si Si O O O O Si Si O O O O O O O Si Si O O O Si Si Si O O Si O O O Si O O O Si O Hf Hf O Hf O O O Hf O O Hf O O O O O O Hf Hf Hf O O O O Hf O Hf Hf O O Hf Hf O O Hf O Hf Hf O Hf O Hf O Hf O O O O O Hf O O Hf O O O Hf O O O O O O O O O O O Hf O Hf O O O O Ac O O Ac O Ac O O O Sr Ac O Ac Sr Ac", "tags": "1101100101110010011011110110010001000101000001111001001000110110100010101112221221122122211212112222111212211222211211112211221211212112212211121111111111111111111", "positions_angstrom": [[4.944, 8.044, 13.632], [3.732, 6.792, 9.935], [6.627, 9.704, 5.575], [9.125, 1.342, 10.808], [9.202, 7.157, 14.209], [6.718, 4.893, 7.768], [4.509, 2.993, 8.482], [5.853, 2.967, 9.366], [7.6, 8.615, 7.866], [1.937, 0.256, 12.934], [6.215, 8.004, 9.946], [9.607, 0.52, 9.446], [5.556, 5.339, 5.431], [1.045, 4.351, 6.092], [4.093, 9.578, 9.953], [8.348, 3.036, 8.432], [1.243, 9.675, 5.706], [7.495, 4.444, 10.503], [0.297, 4.464, 12.393], [0.204, 8.68, 6.482], [1.487, 1.834, 15.414], [6.88, 2.078, 16.364], [4.192, 6.676, 14.024], [8.919, 8.76, 10.137], [4.457, 6.346, 7.551], [7.691, 1.511, 11.433], [4.676, 8.122, 10.418], [7.862, 9.688, 6.651], [9.864, 2.401, 6.395], [1.418, 3.976, 11.157], [4.021, 10.445, 8.591], [7.293, 3.114, 5.983], [2.915, 6.08, 5.458], [0.886, 2.847, 10.057], [3.371, 5.82, 8.614], [4.822, 3.277, 6.902], [7.117, 3.914, 9.012], [10.095, 0.632, 11.978], [1.555, 5.878, 6.348], [8.4, 5.77, 10.896], [3.652, 4.265, 9.031], [3.831, 10.454, 5.471], [1.917, 5.953, 7.929], [3.85, 1.557, 8.681], [6.113, 4.17, 6.43], [1.191, 0.292, 11.552], [8.3, 6.505, 9.459], [6.596, 7.882, 13.978], [5.712, 1.002, 16.125], [1.891, 1.73, 6.324], [5.171, 9.845, 7.61], [1.658, 1.48, 10.495], [8.015, 0.734, 7.14], [0.844, 2.901, 6.828], [7.754, 6.702, 13.753], [9.223, 9.119, 5.973], [2.683, 10.059, 7.756], [0.941, 3.118, 8.442], [10.236, 9.509, 9.514], [7.715, 8.02, 9.34], [2.395, 0.167, 6.269], [4.654, 8.104, 12.011], [6.519, 3.63, 16.66], [8.362, 2.306, 6.961], [0.975, 9.474, 10.579], [4.749, 7.971, 5.552], [0.517, 7.113, 6.09], [4.431, 6.442, 5.937], [7.565, 6.416, 12.11], [0.293, 8.938, 8.089], [9.837, 2.78, 10.51], [5.069, 9.499, 6.01], [10.195, 0.328, 20.888], [6.303, 2.119, 20.435], [8.998, 0.251, 18.447], [3.718, 9.129, 22.749], [4.836, 7.38, 23.038], [6.201, 0.377, 24.51], [5.251, 7.362, 16.941], [3.717, 5.634, 22.75], [4.833, 0.379, 23.035], [8.995, 10.254, 16.549], [7.839, 2.076, 15.01], [7.499, 9.123, 24.139], [3.718, 2.131, 22.748], [0.155, 7.392, 20.806], [8.969, 5.626, 22.75], [6.245, 2.123, 22.552], [8.643, 0.373, 24.561], [4.812, 3.509, 13.594], [9.31, 7.446, 18.828], [2.25, 9.127, 24.143], [1.065, 5.467, 20.392], [3.394, 3.881, 24.562], [5.182, 5.469, 18.693], [2.558, 6.809, 17.037], [8.643, 3.872, 24.56], [4.833, 3.882, 23.036], [8.648, 7.375, 24.567], [7.496, 2.122, 24.136], [3.685, 0.289, 19.142], [4.781, 2.123, 19.083], [0.118, 4.006, 16.566], [2.248, 2.13, 24.138], [3.817, 7.297, 18.393], [0.952, 3.88, 24.512], [8.97, 9.123, 22.749], [1.091, 9.282, 20.435], [5.412, 7.442, 20.751], [10.087, 7.375, 23.041], [10.083, 3.874, 23.037], [0.999, 9.118, 22.559], [7.498, 5.624, 24.139], [7.52, 0.569, 20.099], [6.345, 9.274, 20.287], [3.4, 7.382, 24.569], [0.729, 2.059, 20.443], [7.806, 8.934, 18.829], [10.33, 3.855, 20.933], [10.408, 1.868, 18.547], [6.246, 9.121, 22.555], [6.206, 7.375, 24.512], [3.838, 3.984, 19.099], [0.059, 5.761, 18.775], [6.202, 3.878, 24.51], [2.248, 5.63, 24.142], [2.207, 0.611, 20.501], [0.995, 2.123, 22.554], [7.344, 3.744, 20.034], [1.541, 2.646, 17.178], [6.246, 5.625, 22.554], [2.756, 8.813, 19.404], [0.996, 5.624, 22.556], [4.933, 3.928, 20.939], [10.44, 9.203, 18.79], [3.394, 0.381, 24.56], [8.968, 2.122, 22.746], [7.965, 6.333, 19.781], [0.956, 7.374, 24.517], [0.952, 0.379, 24.511], [5.049, 0.291, 20.913], [6.296, 5.567, 20.431], [2.913, 5.853, 19.756], [10.084, 0.374, 23.037], [4.657, 9.369, 14.461], [8.946, 6.748, 17.055], [5.151, 9.417, 18.648], [9.852, 5.432, 11.446], [7.083, 3.315, 13.016], [2.602, 0.983, 17.714], [7.191, 5.358, 14.462], [4.946, 5.224, 15.801], [7.754, 1.76, 17.727], [10.032, 1.114, 14.492], [3.22, 3.797, 17.159], [1.943, 3.44, 19.541], [1.26, 5.297, 13.387], [3.43, 5.136, 12.298], [8.653, 4.223, 17.987], [9.912, 3.375, 13.199], [0.473, 6.222, 15.657], [3.684, 1.09, 14.536], [6.569, 9.165, 16.333]]}, "structure_after_r2SCAN": {"cell_angstrom": [10.5, 10.5, 30.0], "elements": "Si O O Si O O Si O O O O O O O O O O O Si Si O Si O O O O Si Si O O Si O O Si Si O Si O Si Si O O O O Si Si O O O O O O O Si Si O O O Si Si Si O O Si O O O Si O O O Si O Hf Hf O Hf O O O Hf O O Hf O O O O O O Hf Hf Hf O O O O Hf O Hf Hf O O Hf Hf O O Hf O Hf Hf O Hf O Hf O Hf O O O O O Hf O O Hf O O O Hf O O O O O O O O O O O Hf O Hf O O O O Ac O O Ac O Ac O O O Sr Ac O Ac Sr Ac", "tags": "1101100101110010011011110110010001000101000001111001001000110110100010101112221221122122211212112222111212211222211211112211221211212112212211121111111111111111111", "positions_angstrom": [[4.926, 8.028, 13.569], [3.706, 6.787, 9.927], [6.627, 9.704, 5.575], [9.101, 1.272, 10.726], [9.214, 7.226, 14.07], [6.718, 4.893, 7.768], [4.509, 2.993, 8.482], [5.856, 2.962, 9.349], [7.6, 8.615, 7.866], [1.909, 0.164, 12.893], [6.181, 7.893, 9.835], [9.6, 0.449, 9.375], [5.556, 5.339, 5.431], [1.045, 4.351, 6.092], [4.096, 9.562, 9.926], [8.348, 3.036, 8.432], [1.243, 9.675, 5.706], [7.484, 4.473, 10.49], [0.274, 4.41, 12.325], [0.204, 8.68, 6.482], [1.587, 1.941, 15.198], [6.881, 2.025, 16.3], [4.119, 6.667, 13.862], [8.889, 8.707, 10.138], [4.457, 6.346, 7.551], [7.641, 1.421, 11.269], [4.679, 8.104, 10.38], [7.862, 9.688, 6.651], [9.864, 2.401, 6.395], [1.407, 3.885, 11.123], [4.021, 10.445, 8.591], [7.293, 3.114, 5.983], [2.915, 6.08, 5.458], [0.875, 2.769, 10.04], [3.371, 5.82, 8.614], [4.822, 3.277, 6.902], [7.117, 3.914, 9.012], [10.064, 0.566, 11.896], [1.555, 5.878, 6.348], [8.448, 5.783, 10.805], [3.652, 4.265, 9.031], [3.831, 10.454, 5.471], [1.917, 5.953, 7.929], [3.85, 1.557, 8.681], [6.113, 4.17, 6.43], [1.168, 0.211, 11.515], [8.357, 6.466, 9.33], [6.571, 7.823, 13.894], [5.681, 0.988, 16.076], [1.891, 1.73, 6.324], [5.171, 9.845, 7.61], [1.641, 1.391, 10.446], [8.015, 0.734, 7.14], [0.844, 2.901, 6.828], [7.794, 6.731, 13.58], [9.223, 9.119, 5.973], [2.683, 10.059, 7.756], [0.941, 3.118, 8.442], [10.211, 9.446, 9.517], [7.707, 7.96, 9.312], [2.395, 0.167, 6.269], [4.715, 8.172, 11.952], [6.608, 3.608, 16.489], [8.362, 2.306, 6.961], [0.954, 9.383, 10.565], [4.749, 7.971, 5.552], [0.517, 7.113, 6.09], [4.431, 6.442, 5.937], [7.665, 6.616, 11.92], [0.293, 8.938, 8.089], [9.82, 2.703, 10.437], [5.069, 9.499, 6.01], [10.293, 0.352, 20.62], [6.421, 2.112, 20.134], [9.094, 0.28, 18.346], [3.828, 9.146, 22.486], [4.945, 7.397, 22.775], [6.31, 0.394, 24.247], [5.397, 7.344, 16.77], [3.826, 5.651, 22.487], [4.943, 0.396, 22.772], [9.117, 10.335, 16.452], [7.855, 1.921, 14.964], [7.609, 9.14, 23.876], [3.828, 2.148, 22.485], [0.244, 7.413, 20.576], [9.078, 5.643, 22.487], [6.354, 2.14, 22.289], [8.753, 0.39, 24.298], [4.789, 3.482, 13.523], [9.384, 7.466, 18.614], [2.36, 9.144, 23.88], [1.159, 5.489, 20.116], [3.504, 3.898, 24.299], [5.286, 5.459, 18.471], [2.716, 6.821, 16.85], [8.753, 3.889, 24.297], [4.942, 3.899, 22.773], [8.758, 7.392, 24.304], [7.605, 2.139, 23.873], [3.777, 0.318, 18.851], [4.856, 2.141, 18.833], [0.201, 4.041, 16.37], [2.357, 2.146, 23.875], [3.964, 7.316, 18.193], [1.061, 3.897, 24.249], [9.079, 9.14, 22.486], [1.208, 9.297, 20.166], [5.482, 7.446, 20.523], [10.197, 7.392, 22.778], [10.193, 3.891, 22.774], [1.108, 9.135, 22.296], [7.608, 5.641, 23.876], [7.628, 0.53, 20.04], [6.416, 9.291, 20.059], [3.509, 7.399, 24.306], [0.835, 2.086, 20.182], [7.903, 8.96, 18.666], [10.429, 3.883, 20.68], [10.469, 1.915, 18.322], [6.356, 9.138, 22.292], [6.316, 7.392, 24.249], [3.929, 4.002, 18.866], [0.202, 5.836, 18.492], [6.311, 3.895, 24.247], [2.357, 5.647, 23.879], [2.299, 0.642, 20.215], [1.104, 2.14, 22.291], [7.451, 3.761, 19.854], [1.625, 2.712, 16.96], [6.355, 5.642, 22.291], [2.859, 8.841, 19.159], [1.106, 5.64, 22.293], [5.028, 3.923, 20.695], [10.545, 9.212, 18.562], [3.503, 0.398, 24.297], [9.077, 2.139, 22.483], [8.07, 6.331, 19.576], [1.066, 7.391, 24.254], [1.062, 0.396, 24.248], [5.117, 0.315, 20.661], [6.394, 5.565, 20.184], [3.017, 5.863, 19.54], [10.193, 0.391, 22.774], [4.656, 9.347, 14.406], [8.97, 6.782, 16.867], [5.247, 9.426, 18.415], [9.892, 5.397, 11.332], [7.1, 3.181, 12.971], [2.659, 0.992, 17.453], [7.251, 5.321, 14.158], [5.012, 5.208, 15.606], [7.672, 1.71, 17.734], [10.114, 1.072, 14.413], [3.318, 3.81, 16.947], [2.029, 3.47, 19.295], [1.244, 5.234, 13.307], [3.42, 5.026, 12.232], [8.74, 4.238, 17.766], [9.85, 3.326, 13.069], [0.588, 6.308, 15.508], [3.727, 1.085, 14.451], [6.688, 9.166, 16.154]]}, "run_times": ["melt and quench of 2 cells with the learned potential PET-MAD, 64 runs (163 atoms): 2,123 to 6,211 s each on 4 vCPUs (AMD EPYC, Intel Xeon).", "r²SCAN relaxation, 128 runs (163 atoms): 343 to 2,501 s each on 16 vCPUs (AMD EPYC, Intel Xeon).", "HSE06 single point, 4 runs (163 atoms): 776 to 2,224 s each on 16 vCPUs (AMD EPYC, Intel Xeon)."]}